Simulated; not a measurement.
{"formula": "LaSnGe", "space_group": "Cmcm", "property": "Mössbauer parameters", "of": {"nucleus": "119Sn"}, "method": {"name": "r²SCAN", "program": "dft", "known_error": "In our tests its isomer shifts missed 27 measured ones by 0.12 mm/s on average, and its splittings were typically a quarter off, and too large for tin(II)."}, "notes": ["The parameters are for atoms at rest. Velocities are for the γ ray of 23.87 keV. The splitting has the sign of eQVzz, for the excited level's tabulated quadrupole moment Q of −132 mb (Stone, IAEA, INDC(NDS)-0833, 2021).", "The isomer shift is against CaSnO₃ or SnO₂, from the density at the nucleus by a straight line that is fitted to the measured shifts of 27 sites. How well it ranks similar crystals hasn't been tested.", "Spin–orbit coupling is left out, which can move the gradients at and beside Sn. In our tests it moved some heavy elements' by next to nothing, and Bi's in Bi₂Se₃ by over half."], "caution": "The crystal's structure or ground state is in some doubt; see the notes after the results.", "structure": {"cell": {"a": 4.27, "b": 18.887, "c": 4.037}, "sites": [["La", "4c", 0, 0.0967, 0.25], ["Sn", "4c", 0, 0.2784, 0.25], ["Ge", "4c", 0, 0.4583, 0.25]], "relaxed_in": "r²SCAN", "starting_structure": "a calculated one from the Alexandria database"}, "values": {"sites": {"Sn": {"isomer_shift_mm_per_s": 2.4, "quadrupole_splitting_mm_per_s": 0.81, "Vzz_1e21_V_per_m2": -9.78, "asymmetry": 0.1, "Vzz_axis": "along b (along its bonds to Ge and La)"}}}, "ground_state": {"method": "r²SCAN", "program": "dft", "energy_above_hull_meV_per_atom": 96, "magnetic_order": "none"}, "notes_on_the_results": {"notes": ["By Löwdin's projections, Sn's valence shell holds 1.53 s and 2.59 p electrons, of which the p orbital along the axis of Vzz holds 0.97 electrons, and the two across it 0.81 each on average. These counts move charge from anions to cations, so they compare only between sites with like neighbours, and to about 0.03 electron. In our tests an imbalance of under 0.2 electron followed the gradient poorly. In a few test crystals an s electron was worth about +3.6 mm/s of shift, and a p electron −0.4.", "The remaining notes are on the crystal's structure and ground state.", "Another structure of this formula, one built by analogy with a form of GdSnGe, in space group Cmcm too but with its atoms arranged differently, lies 74 meV per atom below the crystal."]}, "run_times": {"this_property": ["r²SCAN single point with electric field gradients, 2 runs (6 atoms): 8 s (1,200 k-points) and 22 s (2,520 k-points) on 16 vCPUs.", "r²SCAN single point (6 atoms, 540 k-points): 22 s on 4 vCPUs (AMD EPYC).", "Together these used 9.5 vCPU-minutes."]}}